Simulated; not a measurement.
{"formula": "C5H4O3", "space_group": "P2_12_12_1", "property": "electric field gradients and quadrupole couplings", "method": {"name": "r²SCAN+rVV10", "program": "dft", "known_error": "In our tests on 74 crystals, 83 quadrupole couplings of various elements lay typically 10% from the measured ones, and within 25% four times in five, though small ones can be far off."}, "notes": ["The gradients are for atoms at rest. Vzz is the tensor's principal value of largest size. A coupling is the size of eQVzz/h, for the isotope's tabulated quadrupole moment Q (Stone, IAEA, INDC(NDS)-0833, 2021). A site's number counts its element's sites in the structure's order.", "Our tests had no ²H. Where water or a CH₃, NH₃ or NH₄ group turns, a measured coupling is an average, and can be far smaller.", "The remaining notes are on the crystal's structure and ground state.", "In a crystal of molecules, the gap in r²SCAN+rVV10 was typically 35 to 45% narrower than by G₀W₀ in our tests."], "values": {"sites": {"C1": {"Vzz_1e21_V_per_m2": 4.36, "asymmetry": 0.12}, "C2": {"Vzz_1e21_V_per_m2": -4.12, "asymmetry": 0.56}, "C3": {"Vzz_1e21_V_per_m2": 1.09, "asymmetry": 0.68}, "C4": {"Vzz_1e21_V_per_m2": -4.2, "asymmetry": 0.78}, "C5": {"Vzz_1e21_V_per_m2": -1.99, "asymmetry": 0.64}, "H1": {"Vzz_1e21_V_per_m2": 2.75, "asymmetry": 0.04, "isotope": "2H", "quadrupole_coupling_size_MHz": 0.19, "highest_NQR_line_MHz": 0.144}, "H2": {"Vzz_1e21_V_per_m2": 2.86, "asymmetry": 0.01, "isotope": "2H", "quadrupole_coupling_size_MHz": 0.198, "highest_NQR_line_MHz": 0.149}, "H3": {"Vzz_1e21_V_per_m2": 2.86, "asymmetry": 0.01, "isotope": "2H", "quadrupole_coupling_size_MHz": 0.198, "highest_NQR_line_MHz": 0.149}, "H4": {"Vzz_1e21_V_per_m2": 2.69, "asymmetry": 0.05, "isotope": "2H", "quadrupole_coupling_size_MHz": 0.186, "highest_NQR_line_MHz": 0.142}, "O1": {"Vzz_1e21_V_per_m2": 12.2, "asymmetry": 0.18, "Vzz_axis": "at 34° to its shortest bond (to C)", "isotope": "17O", "quadrupole_coupling_size_MHz": 7.58, "highest_NQR_line_MHz": 2.26}, "O2": {"Vzz_1e21_V_per_m2": -14.3, "asymmetry": 0.04, "Vzz_axis": "at 89° to its shortest bond (to C)", "isotope": "17O", "quadrupole_coupling_size_MHz": 8.85, "highest_NQR_line_MHz": 2.65}, "O3": {"Vzz_1e21_V_per_m2": -14.9, "asymmetry": 0.08, "Vzz_axis": "at 89° to its shortest bond (to C)", "isotope": "17O", "quadrupole_coupling_size_MHz": 9.2, "highest_NQR_line_MHz": 2.76}}}, "structure": {"cell": {"a": 5.38, "b": 7.132, "c": 12.126}, "sites": [["C", "4a", 0.0055, 0.0946, 0.0342], ["C", "4a", 0.1083, 0.0879, 0.539], ["C", "4a", 0.133, 0.8912, 0.1987], ["C", "4a", 0.142, 0.2322, 0.7059], ["C", "4a", 0.1582, 0.9796, 0.0875], ["H", "4a", 0.0355, 0.3071, 0.2921], ["H", "4a", 0.0476, 0.1408, 0.9512], ["H", "4a", 0.1646, 0.6426, 0.4279], ["H", "4a", 0.1383, 0.9897, 0.2678], ["O", "4a", 0.0032, 0.7109, 0.8866], ["O", "4a", 0.0086, 0.0542, 0.4526], ["O", "4a", 0.0783, 0.3377, 0.7777]], "relaxed_in": "r²SCAN+rVV10", "starting_structure": "a measured one from the Crystallography Open Database"}, "ground_state": {"method": "r²SCAN+rVV10", "program": "dft", "energy_above_hull_meV_per_atom": 247, "magnetic_order": "none"}, "notes_on_the_results": {"notes": ["By Löwdin's projections, O1's p orbital along the axis of Vzz holds 1.30 electrons, and the two across it 1.67 each on average; O2's p orbital along the axis of Vzz holds 1.80 electrons, and the two across it 1.47 each on average; O3's p orbital along the axis of Vzz holds 1.81 electrons, and the two across it 1.47 each on average. These counts move charge from anions to cations, so they compare only between sites with like neighbours, and to about 0.03 electron. In our tests such counts followed large changes of a gradient, but not always those of about 10%.", "The remaining notes are on the crystal's structure and ground state.", "Its volume ends 5% smaller than in the measured structure from which it began. The calculation leaves out thermal and zero-point expansion."]}, "run_times": {"this_property": ["r²SCAN+rVV10 single point with electric field gradients (48 atoms, 80 k-points): 9 s on 16 vCPUs (AMD EPYC).", "r²SCAN+rVV10 single point (48 atoms, 80 k-points): 24 s on 16 vCPUs (Intel Xeon).", "Together these used 8.8 vCPU-minutes."]}}